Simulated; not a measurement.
{"formula": "BaCu2Ga", "space_group": "R-3m", "property": "Raman spectrum", "method": {"name": "harmonic modes at Γ, from force constants by perturbation theory in r²SCAN", "program": "The DFT code, with our own scripts for the modes and their symmetries", "known_error": "In our tests on 8 metals, half of 23 measured Raman lines were met within 2.1%, but three were 13 to 15% off."}, "notes": ["The lines' areas aren't calculated.", "The k-points can move a metal's low modes far: in our tests a denser mesh raised one by half in one metal, and made a large imaginary one real in another."], "caution": "Some of these results are doubtful; see the notes after them.", "structure": {"cell": {"a": 4.276, "c": 17.022}, "sites": [["Ba", "3a", 0, 0, 0], ["Cu", "6c", 0, 0, 0.1852], ["Ga", "3b", 0, 0, 0.5]], "relaxed_in": "r²SCAN", "starting_structure": "a calculated one from the Materials Project"}, "values": {"lines_allowed_by_symmetry": 2, "strongest_line_cm-1": null, "strongest_line_percent_of_area": null, "strongest_line_efficiency_1e-9_per_cm_per_sr": null, "total_efficiency_1e-9_per_cm_per_sr": null, "lines": [{"frequency_cm-1": 124, "symmetry": "A1g", "kinetic_energy_and_motion": "Cu 100%"}, {"frequency_cm-1": 185, "symmetry": "Eg", "kinetic_energy_and_motion": "Cu 100%"}], "optical_modes_by_where_symmetry_allows_them": {"Raman": "A1g + Eg", "infrared": "2A2u + 2Eu"}}, "ground_state": {"method": "r²SCAN", "program": "dft", "energy_above_hull_meV_per_atom": 5, "magnetic_order": "none"}, "notes_on_the_results": {"notes": ["In r²SCAN the crystal has no gap, so any laser would be in resonance.", "A separate calculation of its harmonic spectrum, by frozen waves, found no imaginary mode at its own wavevectors."]}, "run_times": {"this_property": ["r²SCAN DFPT Γ-point phonons with their ground state (4 atoms, 2,560 k-points): 5.3 min on 16 vCPUs (AMD EPYC)."]}}